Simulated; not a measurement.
{"formula": "KNa2GaO3", "space_group": "Pnma", "property": "Bader charges", "method": {"name": "r²SCAN, with Bader's analysis of the density", "program": "our DFT code", "known_error": "In our tests on over 100 crystals, our DFT code's and VASP's mean charges of an element differed by 0.01 e in the median, and by about 0.3 e at most, in perchlorates, where our DFT code's match a calculation with all the electrons."}, "notes": ["A Bader charge is not an oxidation state: in a salt it's usually smaller, and in an alloy it also counts how the atoms share the space.", "Our own script averages the atoms' charges, and gives any maximum of the density on a bond between two like atoms of a non-metal or metalloid to those atoms.", "The remaining notes are on the crystal's structure and ground state.", "The gap in r²SCAN is typically 20 to 30% too narrow, by our tests."], "values": {"mean_charges_e": {"K": 0.81, "Na": 0.86, "Ga": 1.83, "O": -1.45}, "mean_basin_volumes_Å3": {"K": 19.3, "Na": 8.7, "Ga": 9.1, "O": 18.4}}, "structure": {"cell": {"a": 6.486, "b": 6.131, "c": 10.15}, "sites": [["K", "4c", 0.1592, 0.25, 0.4653], ["Na", "8d", 0.0108, 0.0095, 0.769], ["Ga", "4c", 0.169, 0.25, 0.0103], ["O", "4a", 0, 0, 0], ["O", "4c", 0.2799, 0.25, 0.1753], ["O", "4c", 0.3289, 0.25, 0.8623]], "relaxed_in": "r²SCAN", "starting_structure": "a calculated one from the Materials Project"}, "ground_state": {"method": "r²SCAN", "program": "our DFT code", "energy_above_hull_meV_per_atom": 0, "magnetic_order": "none"}, "run_times": {"this_property": ["Our DFT code, r²SCAN single point with Bader charges (28 atoms, 90 k-points): 11 s on 16 vCPUs (AMD EPYC)."]}}